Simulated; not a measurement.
{"formula": "Tl2PbNpCl8", "space_group": "P2/m", "property": "relaxed structure and formation energy", "method": {"name": "r²SCAN+rVV10", "program": "dft", "known_error": "On compounds of Pa to Cm in our tests, with or without rVV10, it missed over 50 measured formation enthalpies by 0.07 to 0.08 eV per atom and 147 volumes by 2.2% on average."}, "notes": ["A learned potential took the relaxation's first steps, and DFT finished it. No distortion of lower symmetry was looked for, except any that an order of spins or orbitals brings, so the crystal may be unstable against one.", "In our tests the cohesive energies of Th to Cm missed by up to 1 eV per atom.", "Without spin–orbit coupling, which lowers free atoms of Tl, Pb, Bi and Po, the cohesive energy is too high.", "A label such as Cl1 counts that element's sites, in the structure's order.", "The formation energy is relative to hcp Tl, fcc Pb, α-Np and Cl₂ molecules.", "A partly filled 5f shell has several states in r²SCAN, and a calculation can end in one that is up to 0.1 eV per atom above the lowest, with another gap and another ranking of the magnetic orders.", "The moments on neptunium are the spins alone, without the orbital moment, which opposes the spin and is usually as large or larger. The real moments on neptunium, and their order, may be quite different, or they may vanish.", "Neptunium has no stable isotope, so this crystal is radioactive.", "r²SCAN+rVV10 can choose the wrong magnetic order, or give one to a crystal that really has none."], "caution": "Some of these results are doubtful; see the notes after them.", "structure": {"cell": {"a": 7.594, "b": 8.866, "c": 5.711, "beta": 103.05}, "sites": [["Tl", "2i", 0, 0.2452, 0], ["Pb", "1g", 0.5, 0, 0.5], ["Np", "1h", 0.5, 0.5, 0.5], ["Cl", "2m", 0.2751, 0, 0.032], ["Cl", "2n", 0.3029, 0.5, 0.0712], ["Cl", "4o", 0.2839, 0.2756, 0.5656]], "relaxed_in": "r²SCAN+rVV10", "before_relaxation": {"source": "a calculated one from the Alexandria database", "space_group": "P2/m", "cell": {"a": 6.922, "b": 8.736, "c": 7.25, "beta": 92.23}, "sites": [["Tl", "2i", 0, 0.2455, 0], ["Pb", "1g", 0.5, 0, 0.5], ["Np", "1h", 0.5, 0.5, 0.5], ["Cl", "2m", 0.248, 0, 0.182], ["Cl", "2n", 0.298, 0.5, 0.1952], ["Cl", "4o", 0.2837, 0.2759, 0.6285]]}}, "values": {"formation_energy_eV_per_atom": -1.645, "cohesive_energy_eV_per_atom": 3.58, "band_gap_eV": 1.3, "gap_is_direct": false, "least_direct_gap_eV": 1.32, "density_g_per_cm3": 5.04, "volume_Å3_per_atom": 31.22, "magnetic_order": "ferromagnetic", "kind_of_order_is_decided_in_this_method": false, "net_moment_μB_per_formula_unit": 3.0, "dimensions_of_bonding": 2, "is_polar": false, "nearest_neighbours_Å": {"Np–Cl": 2.57, "Pb–Cl": 2.83, "Tl–Cl": 2.99}, "neighbours": {"Tl": "6 Cl (2 at 2.99, 2 at 3.18 and 2 at 3.47 Å) [2 more Cl at 3.65 Å]", "Pb": "6 Cl (2 at 2.83 and 4 at 3.01 Å) [PbCl₆ octahedron, angles 72 to 108°]", "Np": "6 Cl (2 at 2.57 and 4 at 2.66 Å) [NpCl₆ octahedron, angles 83 to 97°]", "Cl1": "1 Pb at 2.83 Å and 2 Tl at 2.99 Å", "Cl2": "1 Np at 2.57 Å and 2 Tl at 3.18 Å", "Cl3": "1 Np at 2.66 Å, 1 Pb at 3.01 Å and 1 Tl at 3.47 Å"}}, "notes_on_the_results": {"notes": ["Without spin–orbit coupling, the formation energy of a compound of Pb or Bi is probably too low.", "The lowest orders that were compared lie within 1 meV per magnetic atom of each other, so in this method the crystal would order only below about 10 K, if at all, unless other pairs of spins couple more strongly.", "The crystal's relaxation moved far from the starting structure.", "Through its 6 Cl, Tl shares edges with 2 Tl, 2 Pb and 2 Np. Through its 6 Cl, Pb shares edges with 4 Tl and 2 Np. Through its 6 Cl, Np shares edges with 4 Tl and 2 Pb.", "The strongest bonds, judged by their lengths, form layers, and the shortest contact between those is Cl–Cl at 3.27 Å.", "No energy above the hull was calculated in this method.", "The magnetic order is undecided, since the lowest states are too close to rank with confidence.", "The gap depends on the order: in r²SCAN+rVV10 and on the same k-points, another state, with opposed spins and no net moment, has a gap that is 0.06 eV wider.", "The band gap is indirect, from the zone-boundary point k = (0.5, 0.5, −0.5) to the zone-boundary point k = (0.5, 0, −0.5). Both edges of the gap belong to the majority spin. The least direct gap within one spin lies at the zone-boundary point k = (0.5, 0.5, −0.5). r²SCAN puts the filled 5f levels of neptunium too high and the empty ones too low, so the real gap may be much wider than r²SCAN's, as it was by 1.5 to 2 eV in our tests of three dioxides. The calculation leaves out spin–orbit coupling, which may narrow or close its gap. In our tests on 186 insulators with lead, it took 0.3 eV off the gap in the median, and up to 1.4. Here k is in the reciprocal axes of the conventional cell.", "The f electrons can settle in several states here, and a plain start needn't reach the lowest. So after a first relaxation and search of the magnetic orders, the DFT code searched for it, on coarse settings and with no symmetry imposed. The r²SCAN+rVV10 structure and order were then found again, starting from that search's orbitals. A lower state may still exist, as in a larger cell. Each search of the orbitals was also tried with a negligible U, of 10⁻⁶ eV, which can change where it ends. The crystal isn't compared with competing phases, since their orbitals weren't searched in that way. The ground state wasn't run with spin–orbit coupling, since such a run can't be started from chosen orbitals here."]}, "run_times": {"relaxation_and_ground_state": ["The learned potential PET-OMat, first guess at the structure, which DFT may not use (12 atoms): 6 s on 4 vCPUs (AMD EPYC).", "r²SCAN+rVV10 single point, 23 runs: from 51 s (12 atoms, 20 k-points, light settings) to 5.3 min (24 atoms, 12 k-points, spin-polarised, light settings) on 4 vCPUs (Intel Xeon), summing to 63 min.", "r²SCAN+rVV10 single point, 14 runs (spin-polarised, light settings): from 30 s (24 atoms, 12 k-points) to 1.7 min (48 atoms, 9 k-points) on 16 vCPUs (Intel Xeon), summing to 13 min.", "r²SCAN+rVV10 relaxation, 8 runs (spin-polarised): from 72 s (12 atoms, 24 k-points, 2 steps) to 35 min (48 atoms, 40 k-points, 11 steps) on 16 vCPUs (Intel Xeon), summing to 81 min.", "r²SCAN+rVV10 relaxation (12 atoms, 24 k-points, spin-polarised, 14 steps): 11 min on 4 vCPUs (Intel Xeon).", "r²SCAN+rVV10 search for the lowest filling of the orbitals, 6 runs (spin-polarised, light settings): from 40 s (12 atoms, 8 k-points) to 2.4 min (24 atoms, 6 k-points) on 4 vCPUs (Intel Xeon), summing to 10 min.", "r²SCAN+rVV10 single point with band energies, 2 runs (12 atoms, 120 k-points, spin-polarised): 4.2 min (bands at 42 k-points) and 5.5 min (bands at 78 k-points) on 4 vCPUs (Intel Xeon).", "Together these used 31 vCPU-hours."]}}